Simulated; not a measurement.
{"formula": "As2S3", "space_group": "C2/m", "property": "Seebeck coefficient against doping and temperature", "of": {"carriers": "holes"}, "method": {"name": "Boltzmann equation at a constant relaxation time, on HSE06's bands with spin–orbit coupling, as our own script fitted them to its levels and r²SCAN's", "program": "The DFT code and BoltzTraP2 26.3.1", "known_error": "In our tests on 16 doped crystals with gaps under 1 eV in r²SCAN, it missed 66 measured coefficients by 20 μV/K in the median, and nine in ten by under 70."}, "notes": ["BoltzTraP2 interpolated the bands from 607 k-points that symmetry leaves distinct, and misses further points near the edges by about 2 meV.", "Each mass is that of one parabolic band with as many holes and the same conductivity or Seebeck coefficient.", "The values without an axis are for grains of all orientations side by side. In so low a symmetry the axes are the conductivity's principal ones, which are found anew at each doping and temperature.", "While one sign of carrier conducts, the coefficient depends on how the relaxation time changes with energy, and not on its length. The second set of values has scattering in proportion to the density of states, which in doped crystals missed measurements by more, nearly always falling short, and sometimes had the wrong sign.", "The highest power factor is sought among the dopings of 10¹⁷ to 10²¹ per cm³ that give the coefficient the carriers' own sign, and leave the Fermi level within 0.5 eV of the gap.", "Doping only moves the Fermi level in the static crystal's bands, which is crude at 10²¹ per cm³. Phonon drag and polarons are left out, and whether the crystal can be so doped or so heated isn't calculated."], "caution": "Some of these results are doubtful; see the notes after them.", "structure": {"cell": {"a": 13.394, "b": 3.557, "c": 9.2, "beta": 95.42}, "sites": [["As", "4i", 0.1124, 0, 0.4292], ["As", "4i", 0.2965, 0, 0.8665], ["S", "4i", 0.139, 0, 0.9547], ["S", "4i", 0.2621, 0, 0.3308], ["S", "4i", 0.468, 0, 0.7059]], "relaxed_in": "r²SCAN+rVV10", "starting_structure": "a calculated one from the Open Quantum Materials Database"}, "values": {"net_doping_per_cm3": [1e+18, 1e+19, 1e+20, 1e+21], "seebeck_coefficient_microvolt_per_K": {"300 K": [597, 400, 214, 70], "600 K": [691, 493, 298, 116], "900 K": [730, 539, 342, 152]}, "seebeck_coefficient_with_scattering_by_density_of_states_microvolt_per_K": {"300 K": [515, 319, 137, 35], "600 K": [624, 426, 233, 77], "900 K": [667, 487, 292, 117]}, "seebeck_coefficient_by_axis_microvolt_per_K": {"best conducting": {"300 K": [593, 396, 210, 68], "600 K": [689, 491, 295, 116], "900 K": [728, 540, 343, 156]}, "second": {"300 K": [609, 412, 228, 74], "600 K": [698, 500, 303, 112], "900 K": [730, 536, 337, 141]}, "third": {"300 K": [596, 399, 214, 73], "600 K": [694, 496, 301, 121], "900 K": [737, 542, 344, 154]}}, "conductivity_over_relaxation_time_1e18_per_ohm_m_s": {"300 K": [0.04, 0.4, 3.8, 27], "600 K": [0.03, 0.29, 2.9, 23], "900 K": [0.023, 0.23, 2.3, 19]}, "conductivity_over_relaxation_time_by_axis_1e18_per_ohm_m_s": {"best conducting": {"300 K": [0.081, 0.8, 7.6, 52], "600 K": [0.057, 0.57, 5.5, 43], "900 K": [0.045, 0.45, 4.4, 37]}, "second": {"300 K": [0.023, 0.23, 2.2, 19], "600 K": [0.018, 0.18, 1.8, 15], "900 K": [0.015, 0.15, 1.4, 12]}, "third": {"300 K": [0.017, 0.17, 1.6, 12], "600 K": [0.013, 0.13, 1.3, 10], "900 K": [0.01, 0.1, 1.0, 8.7]}}, "undoped_seebeck_coefficient_microvolt_per_K": {"900 K": -366}, "undoped_seebeck_coefficient_with_scattering_by_density_of_states_microvolt_per_K": {"900 K": -651}, "undoped_seebeck_coefficient_by_axis_microvolt_per_K": {"best conducting": {"900 K": -471}, "second": {"900 K": -88}, "third": {"900 K": 227}}, "undoped_conductivity_over_relaxation_time_1e18_per_ohm_m_s": {"900 K": 0.0032}, "undoped_conductivity_over_relaxation_time_by_axis_1e18_per_ohm_m_s": {"best conducting": {"900 K": 0.0077}, "second": {"900 K": 0.0013}, "third": {"900 K": 0.00073}}, "undoped_carriers_of_each_sign_per_cm3": {"900 K": 4.1e+16}, "fermi_level_below_the_valence_band_top_eV": {"300 K": [-0.11, -0.05, 0.02, 0.12], "600 K": [-0.29, -0.17, -0.05, 0.1], "900 K": [-0.5, -0.32, -0.14, 0.07]}, "conductivity_mass_in_electron_masses": {"300 K": [0.7, 0.7, 0.74, 1.0], "600 K": [0.95, 0.96, 0.99, 1.2], "900 K": [1.2, 1.2, 1.2, 1.5]}, "seebeck_mass_in_electron_masses": {"300 K": [2.2, 2.2, 2.3, 2.4], "600 K": [2.3, 2.3, 2.3, 2.2], "900 K": [2.2, 2.2, 2.2, 2.1]}, "highest_power_factor_over_relaxation_time_1e10_W_per_m_K2_s": {"300 K": 20, "600 K": 36, "900 K": 46}, "doping_at_that_power_factor_per_cm3": {"300 K": 3e+20, "600 K": 4e+20, "900 K": 7e+20}, "seebeck_coefficient_at_that_power_factor_microvolt_per_K": {"300 K": 139, "600 K": 177, "900 K": 183}, "gap_of_these_bands_eV": 1.42}, "ground_state": {"method": "r²SCAN+rVV10", "program": "dft", "energy_above_hull_meV_per_atom": 61, "magnetic_order": "none"}, "notes_on_the_results": {"notes": ["The bands are r²SCAN's, corrected by a fit to HSE06's own levels at 51 k-points. Near the edges the fit misses a point that is left out of it by about 12 meV, on average.", "The bands have a gap of 1.42 eV, against a gap of 0.99 eV in r²SCAN with spin–orbit coupling.", "Within 0.3 eV of their top, the valence bands have maxima at a point near k = (0.01, 0.23, −0.5) (2 valleys), at a point near k = (0, 0.13, 0) (2 valleys) and at a point near k = (0, 0.11, 0) (2 valleys, 0.25 eV lower). Here k is in the reciprocal axes of the conventional cell. Near the conduction band's bottom the fit misses one of HSE06's own levels by 26 meV. Valleys with a barrier of under 15 meV between them count as one.", "At 900 K and light doping, the undoped crystal's own electrons and holes shrink the second set's values, which then hang on the gap.", "The undoped values hang on the gap, and the coefficient above all on the assumption that electrons and holes have the same relaxation time. At 900 K they hold only for a perfect crystal, since a real one's defects can outnumber so few carriers. At 300 and 600 K the gap is too wide for the sums to give them.", "The remaining notes are on the crystal's structure and ground state.", "The crystal lies 61 meV per atom above another structure of this formula, a measured one (COD 9008211) in space group P2_1/c, whose strongest bonds, judged by their lengths, form layers.", "At its size, the gap in r²SCAN+rVV10 is typically 20 to 40% too narrow, by our tests, and can be under half the real one."]}, "run_times": {"this_property": ["r²SCAN single point, 2 runs (10 atoms): 12 s (60 k-points) and 24 s (180 k-points) on 4 vCPUs (AMD EPYC).", "r²SCAN single point with band energies (10 atoms, 60 k-points, bands at 89 k-points): 7 s on 16 vCPUs (AMD EPYC).", "r²SCAN single point with band energies, 2 runs (10 atoms, 60 k-points): 11 s (bands at 48 k-points) and 14 s (bands at 73 k-points) on 4 vCPUs (AMD EPYC).", "r²SCAN+SOC single point with band energies, 10 runs (10 atoms, 60 k-points): from 10 s (bands at 9 k-points) to 34 s (bands at 129 k-points) on 16 vCPUs (AMD EPYC), summing to 3.6 min.", "Gaussian-process model of a hybrid's correction to the bands, 4 runs: 2 to 3 s each on 4 vCPUs (AMD EPYC), summing to 11 s.", "HSE06+SOC single point with band energies, 3 runs (10 atoms, 25 k-points, light settings): from 61 s (bands at 12 k-points) to 86 s (bands at 18 k-points) on 16 vCPUs (AMD EPYC), summing to 3.8 min.", "BoltzTraP2, band interpolation and Boltzmann transport (10 atoms, 9 bands, 607 irreducible k-points): 32 s on 4 vCPUs (AMD EPYC).", "BoltzTraP2, band interpolation and search for valleys (10 atoms, 9 bands, 607 irreducible k-points): 22 s on 4 vCPUs (AMD EPYC).", "Together these used 2.1 vCPU-hours."]}}